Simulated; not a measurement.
{"material": "amorphous SiO₂/largely crystalline HfO₂ with an oxide layer of 75% W and 25% Na", "family": "dipole layers between amorphous silica and largely crystalline hafnia", "design": {"dopant": "W", "codopant": "Na", "share": 25}, "added_cations_1e14_per_cm2": {"Na": 1.81, "W": 5.44}, "method": "Learned potentials made this structure. NEP89 quenched the two films, and PET-MAD relaxed them, and then, with every mass set to 25 u, melted the middle of the stack at 5000 K, held it at 3200 K for 4.5 ps, cooled it to 1400 K in 9 ps and then to 100 K, and relaxed it. r²SCAN at 500 eV (PAW, Γ point, dipole correction) then relaxed it for up to 12 steps, towards 0.12 eV/Å. Atoms tagged 0 stayed where the potentials put them, and those tagged 2 moved as one body. The undoped stacks' and crystalline oxides' values were calculated beforehand in the DFT code, with the same PAW files. A threshold shift is the vacuum step of a blank, which is the same stack with a layer of HfO₂, less this stack's.", "check_against_measurements": "This method missed its check: for six elements, differences between mean shifts were 0.32 V off, where 0.25 was allowed and predicting no change gives 0.44. That supports a large change's direction, and not its size. The other quantities are unchecked. No measured shift was compared for Na. No measured shift was compared for W.", "limits": "There is no silicon channel, gate metal or fixed charge, and the layer was put at the interface by hand. The potentials have no explicit long-range electrostatics. PET-MAD's energies favour large dipoles more than r²SCAN's do, so it probably exaggerates differences between layers. The slab's free faces can set its gap. The melt's height is fixed by an assumed volume for each oxide, which the added thickness mostly repeats.", "note": "This is one small glass. Its step scatters from glass to glass by 0.6 to 1.2 V, depending on the layer, so only the mean of many is a prediction. A state's shares are as the DFT code divides it among the atoms, and another division would give other shares.", "zero_of_the_shifts": "The blank only adds HfO₂ to HfO₂, which should shift nothing, yet its vacuum step lies 0.26 ± 0.05 V from that of the stack with no layer, for an unknown cause. So the zero of these shifts is unsure by about that much, and those from the blank were mostly more negative than the measured ones.", "threshold_shift_of_all_cells_V": {"mean": -0.614, "standard_error": 0.08, "cells": 126, "mean_from_the_stack_with_no_layer": -0.355}, "r2SCAN": {"vacuum_step_hafnia_less_silica_eV": -0.693, "slab_gap_eV": 3.342, "highest_filled_state_shares": {"O": 0.97, "Si": 0.0, "Hf": 0.0, "Na": 0.0, "W": 0.02}, "lowest_empty_state_shares": {"O": 0.43, "Si": 0.0, "Hf": 0.02, "Na": 0.0, "W": 0.55}, "threshold_shift_V": -0.192, "largest_force_left_eV_per_angstrom": 0.086, "dopants": {"Na": {"effective_coordination_number": 3.8, "oxygen_bond_angstrom": 2.384, "share_of_its_oxygens_on_Si": 0.25, "share_of_its_oxygens_on_Hf": 0.0}, "W": {"effective_coordination_number": 3.95, "oxygen_bond_angstrom": 1.793, "share_of_its_oxygens_on_Si": 0.0, "share_of_its_oxygens_on_Hf": 0.45}}, "Si_O_Si_bridges": 48, "oxygens_on_one_Si": 0, "O_O_bonds": 0}, "structure_from_the_learned_potentials": {"cell_angstrom": [10.5, 10.5, 30.0], "elements": "O Si O O O O Si O O O Si O O Si O O Si Si Si O O Si O O O Si Si O Si O O O Si O O Si Si O O Si O Si O Si O O O O Si Si O O Si O O Si O O Si O O O O O O O Si O O O Si O O O Hf O O O O O Hf O O Hf O O Hf O O O Hf O O O Hf O O O Hf O Hf O O O O O O O O O O O Hf O O Hf Hf Hf O O Hf O O Hf Hf Hf Hf Hf Hf Hf O O O Hf Hf Hf O O O O O O Hf O O O Na O O O O O O W O O O O O O W O O W W W W O O Na O", "tags": "010010001011001101110100101100110100100110001000000100100001011101101111112212221112112212212112212111222112122222112122222121222111111121111212111111111111111111111111111", "positions_angstrom": [[7.891, 5.193, 6.317], [9.337, 1.802, 10.383], [6.822, 0.282, 8.046], [1.609, 0.13, 7.997], [1.864, 1.564, 10.287], [0.536, 1.276, 5.875], [8.693, 3.921, 6.981], [8.406, 7.182, 8.018], [3.489, 9.001, 11.97], [0.491, 7.145, 7.91], [8.811, 4.69, 10.095], [7.81, 1.707, 9.865], [2.058, 3.404, 5.367], [9.74, 7.282, 8.957], [9.678, 6.095, 10.105], [7.072, 8.957, 9.941], [4.563, 2.6, 8.255], [2.351, 7.976, 11.397], [3.249, 5.111, 11.478], [7.292, 5.025, 10.594], [5.439, 8.671, 7.75], [9.964, 9.359, 11.188], [3.94, 5.146, 5.228], [1.858, 6.798, 5.637], [3.026, 5.226, 9.865], [4.308, 0.776, 5.927], [6.011, 5.972, 10.947], [0.889, 8.698, 11.702], [6.03, 9.64, 8.9], [7.02, 7.79, 5.844], [6.012, 9.816, 12.181], [3.942, 1.101, 11.889], [7.302, 1.797, 8.313], [9.834, 8.733, 9.689], [4.41, 7.724, 5.482], [0.564, 7.515, 6.314], [7.09, 8.708, 11.546], [9.622, 7.086, 5.686], [4.414, 2.258, 5.178], [3.161, 2.239, 11.008], [10.124, 4.85, 17.275], [1.221, 1.483, 8.799], [6.127, 2.892, 8.353], [3.434, 6.524, 5.964], [4.857, 5.2, 11.8], [3.928, 3.719, 7.301], [5.436, 10.142, 5.569], [4.317, 1.161, 7.518], [8.194, 6.815, 6.437], [3.628, 3.622, 5.712], [8.135, 2.38, 7.029], [6.564, 7.215, 11.841], [0.884, 2.815, 6.296], [3.536, 6.479, 7.574], [10.136, 1.55, 9.009], [1.424, 10.497, 6.375], [8.848, 4.271, 8.541], [2.868, 0.084, 5.639], [5.616, 8.594, 6.133], [9.458, 3.378, 10.898], [0.703, 9.109, 6.056], [6.22, 1.477, 17.933], [2.794, 3.584, 11.861], [4.812, 10.144, 9.87], [10.112, 3.799, 6.207], [4.09, 2.654, 9.773], [3.643, 6.555, 9.157], [1.507, 2.741, 7.812], [5.221, 6.586, 9.645], [4.537, 7.474, 15.679], [4.535, 10.137, 11.473], [2.763, 7.782, 9.819], [0.889, 1.944, 16.474], [4.855, 5.839, 19.329], [10.077, 0.601, 23.293], [8.329, 9.985, 23.006], [10.127, 0.9, 21.141], [6.577, 9.663, 24.817], [8.328, 7.261, 22.814], [8.324, 2.011, 22.806], [10.035, 4.928, 19.335], [10.183, 3.453, 20.786], [1.358, 0.989, 19.161], [4.826, 8.515, 24.395], [10.052, 6.144, 21.133], [8.442, 0.981, 19.22], [1.326, 8.517, 24.398], [1.325, 4.738, 23.008], [7.922, 0.538, 15.89], [4.826, 9.986, 23.003], [8.326, 3.262, 24.392], [6.658, 0.917, 21.107], [8.327, 4.736, 23.006], [1.353, 6.0, 19.317], [8.307, 7.592, 20.682], [3.077, 1.97, 24.762], [3.081, 7.221, 24.771], [1.533, 3.427, 18.808], [6.576, 5.85, 23.297], [2.957, 0.825, 21.145], [10.059, 10.105, 19.438], [10.163, 10.332, 14.524], [4.824, 4.738, 23.007], [6.573, 7.222, 24.765], [6.575, 1.97, 24.76], [3.061, 6.066, 21.181], [6.351, 8.598, 20.45], [4.822, 7.262, 22.811], [8.405, 8.967, 19.137], [4.824, 2.011, 22.806], [10.073, 1.969, 24.765], [1.326, 9.987, 23.005], [3.076, 0.601, 23.291], [1.323, 7.264, 22.816], [3.157, 8.565, 20.848], [8.309, 2.324, 20.655], [8.328, 8.514, 24.397], [3.057, 4.808, 19.496], [3.075, 9.663, 24.818], [1.323, 2.014, 22.808], [4.825, 3.262, 24.392], [10.078, 9.661, 24.821], [10.074, 7.219, 24.774], [1.265, 7.49, 20.716], [10.076, 5.852, 23.3], [1.33, 2.28, 20.758], [1.324, 3.264, 24.394], [6.578, 0.599, 23.29], [3.075, 5.852, 23.299], [6.773, 10.269, 19.185], [1.208, 8.875, 19.186], [3.074, 3.387, 20.973], [10.045, 8.664, 21.008], [6.765, 4.958, 19.324], [4.803, 7.344, 20.741], [4.773, 2.004, 20.641], [6.575, 4.41, 24.82], [6.636, 6.132, 21.161], [8.395, 6.209, 19.218], [9.364, 2.699, 15.252], [4.09, 2.864, 18.779], [10.075, 4.41, 24.822], [2.909, 10.022, 19.41], [3.074, 4.41, 24.822], [1.189, 4.467, 14.911], [9.222, 5.661, 14.641], [9.45, 7.974, 14.388], [1.651, 7.698, 16.227], [3.076, 0.488, 17.485], [6.139, 4.245, 17.438], [4.794, 0.226, 19.567], [7.114, 6.659, 16.87], [3.071, 5.502, 17.381], [5.343, 2.708, 17.02], [6.339, 3.387, 20.555], [2.495, 6.467, 12.075], [3.651, 8.229, 18.288], [8.645, 8.842, 12.055], [6.209, 9.283, 17.398], [5.74, 2.314, 15.376], [2.265, 2.099, 17.535], [7.149, 8.551, 14.75], [8.367, 3.699, 19.136], [6.294, 7.995, 16.173], [9.63, 0.816, 15.856], [10.082, 4.41, 15.511], [3.139, 7.198, 16.907], [3.439, 2.935, 16.422], [10.108, 10.39, 17.343], [6.507, 0.514, 14.231], [9.795, 0.504, 11.292]]}, "structure_after_r2SCAN": {"cell_angstrom": [10.5, 10.5, 30.0], "elements": "O Si O O O O Si O O O Si O O Si O O Si Si Si O O Si O O O Si Si O Si O O O Si O O Si Si O O Si O Si O Si O O O O Si Si O O Si O O Si O O Si O O O O O O O Si O O O Si O O O Hf O O O O O Hf O O Hf O O Hf O O O Hf O O O Hf O O O Hf O Hf O O O O O O O O O O O Hf O O Hf Hf Hf O O Hf O O Hf Hf Hf Hf Hf Hf Hf O O O Hf Hf Hf O O O O O O Hf O O O Na O O O O O O W O O O O O O W O O W W W W O O Na O", "tags": "010010001011001101110100101100110100100110001000000100100001011101101111112212221112112212212112212111222112122222112122222121222111111121111212111111111111111111111111111", "positions_angstrom": [[7.891, 5.193, 6.317], [9.343, 1.804, 10.374], [6.822, 0.282, 8.046], [1.609, 0.13, 7.997], [1.862, 1.564, 10.284], [0.536, 1.276, 5.875], [8.693, 3.921, 6.981], [8.406, 7.182, 8.018], [3.503, 8.985, 11.947], [0.491, 7.145, 7.91], [8.816, 4.693, 10.095], [7.814, 1.714, 9.862], [2.058, 3.404, 5.367], [9.74, 7.282, 8.957], [9.684, 6.096, 10.099], [7.063, 8.937, 9.928], [4.563, 2.6, 8.255], [2.361, 7.962, 11.387], [3.25, 5.096, 11.481], [7.294, 5.014, 10.582], [5.439, 8.671, 7.75], [9.973, 9.354, 11.176], [3.94, 5.146, 5.228], [1.858, 6.798, 5.637], [3.024, 5.212, 9.866], [4.308, 0.776, 5.927], [6.011, 5.955, 10.938], [0.901, 8.684, 11.673], [6.03, 9.64, 8.9], [7.02, 7.79, 5.844], [6.015, 9.816, 12.138], [3.947, 1.09, 11.877], [7.302, 1.797, 8.313], [9.843, 8.74, 9.668], [4.41, 7.724, 5.482], [0.564, 7.515, 6.314], [7.095, 8.69, 11.54], [9.622, 7.086, 5.686], [4.414, 2.258, 5.178], [3.16, 2.231, 11.01], [10.172, 4.762, 16.915], [1.221, 1.483, 8.799], [6.127, 2.892, 8.353], [3.434, 6.524, 5.964], [4.861, 5.178, 11.788], [3.928, 3.719, 7.301], [5.436, 10.142, 5.569], [4.317, 1.161, 7.518], [8.194, 6.815, 6.437], [3.628, 3.622, 5.712], [8.135, 2.38, 7.029], [6.554, 7.203, 11.825], [0.884, 2.815, 6.296], [3.536, 6.479, 7.574], [10.134, 1.559, 8.992], [1.424, 10.497, 6.375], [8.848, 4.271, 8.541], [2.868, 0.084, 5.639], [5.616, 8.594, 6.133], [9.466, 3.378, 10.889], [0.703, 9.109, 6.056], [6.23, 1.431, 17.535], [2.792, 3.572, 11.858], [4.801, 10.147, 9.849], [10.112, 3.799, 6.207], [4.085, 2.646, 9.77], [3.644, 6.536, 9.157], [1.507, 2.741, 7.812], [5.223, 6.557, 9.629], [4.618, 7.363, 15.252], [4.534, 10.129, 11.453], [2.768, 7.768, 9.808], [0.94, 1.962, 16.156], [4.902, 5.822, 18.968], [10.122, 0.55, 22.941], [8.375, 9.934, 22.654], [10.167, 0.856, 20.781], [6.623, 9.612, 24.465], [8.373, 7.21, 22.462], [8.37, 1.96, 22.454], [10.074, 4.874, 18.982], [10.241, 3.402, 20.426], [1.436, 0.969, 18.8], [4.872, 8.464, 24.043], [10.091, 6.097, 20.775], [8.479, 0.939, 18.845], [1.371, 8.466, 24.046], [1.371, 4.687, 22.656], [8.043, 0.545, 15.642], [4.871, 9.935, 22.651], [8.371, 3.211, 24.04], [6.708, 0.857, 20.743], [8.372, 4.685, 22.654], [1.393, 5.954, 18.969], [8.357, 7.538, 20.325], [3.123, 1.919, 24.41], [3.126, 7.17, 24.419], [1.589, 3.396, 18.456], [6.622, 5.799, 22.945], [3.002, 0.766, 20.788], [10.096, 10.061, 19.094], [10.249, 10.272, 14.21], [4.87, 4.687, 22.655], [6.618, 7.171, 24.413], [6.621, 1.919, 24.408], [3.108, 6.017, 20.83], [6.403, 8.541, 20.088], [4.868, 7.211, 22.459], [8.455, 8.923, 18.778], [4.87, 1.96, 22.454], [10.118, 1.918, 24.413], [1.371, 9.936, 22.653], [3.121, 0.55, 22.939], [1.368, 7.213, 22.464], [3.239, 8.494, 20.408], [8.359, 2.258, 20.305], [8.373, 8.463, 24.045], [3.107, 4.787, 19.134], [3.12, 9.612, 24.466], [1.368, 1.963, 22.456], [4.87, 3.211, 24.04], [10.123, 9.61, 24.469], [10.119, 7.168, 24.422], [1.314, 7.44, 20.364], [10.121, 5.801, 22.948], [1.392, 2.24, 20.413], [1.37, 3.214, 24.042], [6.624, 0.548, 22.938], [3.12, 5.802, 22.947], [6.813, 10.217, 18.807], [1.244, 8.842, 18.856], [3.132, 3.348, 20.613], [10.085, 8.612, 20.658], [6.806, 4.899, 19.006], [4.871, 7.287, 20.411], [4.808, 1.945, 20.285], [6.621, 4.36, 24.468], [6.691, 6.071, 20.815], [8.432, 6.16, 18.853], [9.482, 2.638, 14.802], [4.127, 2.82, 18.409], [10.121, 4.359, 24.47], [2.954, 9.971, 19.008], [3.12, 4.36, 24.47], [1.341, 4.416, 14.603], [9.369, 5.585, 14.273], [9.77, 7.887, 14.47], [1.663, 7.549, 15.634], [3.11, 0.455, 17.104], [6.18, 4.24, 17.119], [4.839, 0.166, 19.204], [7.26, 6.626, 16.409], [3.11, 5.464, 17.015], [5.406, 2.709, 16.637], [6.368, 3.321, 20.208], [2.505, 6.459, 12.07], [3.56, 8.224, 17.739], [8.651, 8.832, 12.005], [6.23, 9.176, 17.062], [5.885, 2.408, 14.999], [2.345, 2.082, 17.203], [7.242, 8.588, 14.424], [8.407, 3.651, 18.809], [6.36, 7.939, 15.781], [9.751, 0.792, 15.527], [10.213, 4.333, 15.148], [3.146, 7.122, 16.405], [3.521, 2.871, 16.038], [10.231, 10.356, 17.007], [6.679, 0.6, 13.962], [9.804, 0.5, 11.263]]}, "run_times": ["melt and quench of 2 cells with the learned potential PET-MAD, 64 runs (171 atoms): 2,325 to 6,696 s each on 4 vCPUs (AMD EPYC, Intel Xeon).", "r²SCAN relaxation, 127 runs (171 atoms): 141 to 1,203 s each on 16 vCPUs (AMD EPYC, Intel Xeon).", "HSE06 single point, 4 runs (171 atoms): 728 to 1,085 s each on 16 vCPUs (AMD EPYC, Intel Xeon)."]}